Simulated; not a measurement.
{"formula": "AlP", "crystal": "AlP", "space_group": "F-43m", "property": "how much a point defect lowers the lattice thermal conductivity", "of": {"defect": "Fe between the atoms", "charge": 1, "unpaired_electrons": 3, "masses_amu": {"Fe": 55.8}, "1e20_per_cm3_as_percent_of_the_atoms": 0.2}, "series": ["Defects between the atoms in AlP, at a charge of +1, as scatterers of heat", "Fe between the atoms in AlP, at each charge, as a scatterer of heat", "Fe between the atoms in different crystals, at a charge of +1, as a scatterer of heat"], "method": {"programs": "VASP 6.6.1 for the forces, phono3py 4.13 for three-phonon scattering and the Boltzmann equation, FourPhonon 1.3 for four-phonon scattering, and our own scripts for the sum over the three lowest branches, isotope scattering (by Tamura's formula), relaxations, force constants and T-matrix", "steps": ["The defect's spin and starting structure were taken from a separate search of ours in VASP, among several structures. By that search's energies in r²SCAN, set against HSE06's band edges, this is its stable charge for Fermi levels from 0.62 to 1.69 eV above the valence-band top, in a gap of 2.28 eV.", "It was relaxed in r²SCAN in supercells of 64 and 216 sites, and from r²SCAN's structure in HSE06 and in PBEsol in 64, each at that method's own lattice constants, in a uniform background charge, with its spin held. Since one k-point can distort a defect in the small supercell, r²SCAN relaxed it there with 4 symmetric ones, and the force that one alone then leaves was taken out of the other two methods' relaxations. Its distances and stretching constants are given for the large supercell in r²SCAN, and for the small one in the other two.", "In each of those, force constants were calculated for the guest and its first neighbours, and for any far-moved or spin-bearing atoms and their neighbours, by moves of ±0.02 Å, with symmetry used for equivalent atoms. HSE06 and PBEsol take the change from the small supercell to the large one from r²SCAN. Further out, to about 11 Å, the change in the force constants comes from the defect's strain and the pure crystal's third-order constants.", "Each phonon's rate of scattering is the T-matrix's, which holds to all orders for one defect in an endless crystal (after Mingo and others, 2010). It's averaged over the defect's orientations, multiplied by the concentration, and added to the phonon's other rates. A rate that is given for a frequency is a weighted mean over the phonons within about 12% of it, each scaled to it as the fourth power (or within about 20% and as the square, for the pure crystal's). So near a sharp resonance it can be far from the rate at that very frequency. Mass and bonds interfere, so their separate parts don't add up to the whole. A resonance here is a frequency at which one scattering channel's phase shift rises through an odd multiple of π/2, where that channel scatters as strongly as it can. It may be sharp or very broad, and is counted only if the shift goes on by at least 0.1π before it falls back. The shifts are found with the crystal's spectrum smoothed over about 0.2% of its highest frequency, so a resonance that needs a sharper feature of that spectrum, such as a flat band's edge, isn't counted. In 200 tests on coarser grids of frequencies and wavevectors, 96% gave the same result within 3%. In the others the lowest resonance moved by up to 60%, or was found on only one grid.", "The pure crystal was relaxed in each method, at 0 K and with no thermal expansion. HSE06's was relaxed in r²SCAN with the hybrid's change in the forces and stress added, as found in a supercell of 64 atoms.", "Its harmonic force constants come from moving each atom by ±0.02 Å, in r²SCAN in a supercell of 216 atoms. HSE06's and PBEsol's are those, plus the method's own difference from r²SCAN in 64 atoms. Each supercell has one k-point, away from Γ, and a cutoff of 420 eV. The dipoles' long-range part has VASP's Born charges in PBEsol, and the electronic permittivity in r²SCAN from our DFT code. It's multiplied by 1.00 in HSE06 and 0.90 in PBEsol, as fitted to their distant force constants.", "Its third- and fourth-order constants were fitted to the forces in small, randomly shaken supercells, in r²SCAN and in PBEsol. HSE06 has no fit of its own. It takes r²SCAN's, with the third order multiplied by 1.00, the ratio of the two methods' cubic forces in one shaken supercell.", "The conductivity is the lattice's alone, with three-phonon, four-phonon and natural isotope scattering, and is a mean over directions unless one is named. Relaxation times were summed over a mesh of 29,791 wavevectors, except in the three lowest branches, which our own script summed over 6,000 distinct ones that crowd towards Γ. There the three- and four-phonon rates are interpolated, with the three-phonon ones near Γ calculated on meshes two and four times as fine. For longer waves than were calculated, both are taken to fall as the square of the frequency. What the full solution of the Boltzmann equation adds to the relaxation times' result was taken from a mesh of 9,261 wavevectors, and the tunnelling between branches was added."], "known_error": "This method missed our pass mark against measurements at 300 K. For 11 impurities that give few free carriers, r²SCAN's added thermal resistivity is typically off by a factor of 1.6, either way, where the mark was 1.5. The worst three are off by 2.5 to 3, and the conductivity itself typically by 22%. Of 21 pairs of their samples that differ clearly, 15 are in the right order. A twelfth impurity gave no result. No interstitial is in that check. It's much worse for dopants that give free carriers. For five in Si, 3C-SiC and GaN, the measured added resistivity is typically four times r²SCAN's, and can be far more, probably because the carriers' own scattering is left out. So these values aren't those of a crystal with that many free carriers. The change in the force constants is cut off beyond the nearest atoms, in every method alike. Against r²SCAN's own forces for a frozen sound wave, on ten dopants, that put the bonds' part of the scattering off by about 10% in the middle of the acoustic band, and by a typical factor of 1.5 (2.7 at worst) at the lowest frequencies tested, either way. Against published calculations of 12 defects, r²SCAN's added resistivity is within 40% for nine. For three shallow dopants it's about two to four times smaller than theirs, which we haven't explained."}, "results": {"r²SCAN": {"mean_conductivity_at_300_K_without_free_carriers_W_per_m_K": {"pure": 107, "1e17 per cm³": 107, "1e18 per cm³": 103, "1e19 per cm³": 83.9, "1e20 per cm³": 43.6, "1e21 per cm³": 17.0}, "defects_per_cm3_that_lower_it_by": {"a tenth": 3.1e+18, "half": 5.7e+19}, "with_1e20_defects_per_cm3": {"fall_at_300_K_percent": 59, "added_thermal_resistivity_at_300_K_m_K_per_kW": 14, "conductivity_at_300_K_with_part_of_the_scattering_W_per_m_K": {"the change of the bonds alone, as if the guest had no mass": 63.7}, "other_conductivities_W_per_m_K": {"at 200 K": {"pure": 195, "with_defects": 61.5}, "at 400 K": {"pure": 73.8, "with_defects": 34.9}, "at 600 K": {"pure": 44.3, "with_defects": 25.3}, "with boundaries that limit free paths to 20 nm, at 300 K": {"pure": 14.5, "with_defects": 10.0}, "with boundaries that limit free paths to 100 nm, at 300 K": {"pure": 37.5, "with_defects": 18.3}, "with boundaries that limit free paths to 1000 nm, at 300 K": {"pure": 76.3, "with_defects": 28.3}}, "below_which_half_of_the_heat_is_carried_by_relaxation_times_at_300_K": {"frequency_THz": {"pure": 3.4}, "free_path_nm": {"pure": 190}}, "mean_scattering_rates_of_phonons_at_300_K_per_ns": {"1 THz": {"in_the_pure_crystal": 2.7}, "1.5 THz": {"in_the_pure_crystal": 5.5}, "2 THz": {"in_the_pure_crystal": 6.9}, "3 THz": {"in_the_pure_crystal": 25}, "4 THz": {"in_the_pure_crystal": 40}, "6 THz": {"in_the_pure_crystal": 56}}}, "lowest_resonance": {"frequency_THz": 2.4}, "the_guest's_neighbours": [{"to": "4 P", "distance_Å": 2.4, "stretching_constant_eV_per_Å2": 4.1}, {"to": "4 Al", "distance_Å": 2.79, "stretching_constant_eV_per_Å2": 1.1}, {"to": "2 Al", "distance_Å": 2.8, "stretching_constant_eV_per_Å2": 1.2}], "principal_stiffnesses_against_moving_that_atom_alone_eV_per_Å2": {"Fe": [5.0, 5.0, 5.4]}}, "HSE06": {"no_result": "The electrons didn't reach self-consistency in HSE06 by any of the solvers that were tried. "}, "PBEsol": {"no_result": "In r²SCAN, its distortion in the large supercell is much like that in the small one, but turned or mirrored. So the force constants that PBEsol takes from r²SCAN don't fit its own, and no values are given."}}, "structure": {"host": {"cell_in_Å": {"r²SCAN": {"a": 5.473}, "HSE06": {"a": 5.47}, "PBEsol": {"a": 5.471}}, "sites_in_r²SCAN": [["Al", "4a", 0.0, 0.0, 0.0], ["P", "4c", 0.25, 0.25, 0.25]], "starting_structure": "a measured one from the Crystallography Open Database"}, "the_guest's_place_in_r²SCAN_as_fractions_of_the_cell": [0.499, 0.0, 0.999], "nearby_atoms_in_r²SCAN_in_Å_from_the_guest_with_x_along_a_and_y_in_the_plane_of_a_and_b": [["Fe", 0.0, 0.0, 0.0], ["P", -1.38, 1.4, 1.38], ["P", 1.41, 1.38, -1.38], ["P", 1.38, -1.38, 1.4], ["P", -1.39, -1.39, -1.39], ["Al", -2.78, 0.0, 0.0], ["Al", 0.0, -2.79, 0.0], ["Al", 0.0, -0.01, -2.79], ["Al", 0.0, 2.8, 0.01], ["Al", 0.01, 0.0, 2.8], ["Al", 2.81, 0.01, 0.0]]}, "notes": {"on all the methods": ["These values are for this defect alone, spread at random, with no clusters or precipitates. The higher concentrations may be far more than the crystal can dissolve.", "A charged defect comes with free carriers or with other defects that balance its charge, and their own scattering is left out, as is any heat that carriers conduct. For a shallow dopant, the free carriers can scatter more than the dopant does.", "The charge's pull on the ions is included only within the supercell. In 16 tests in r²SCAN, carrying it on to 11 Å by Coulomb's law typically raised the added resistivity by about 10% (from −4 to +21%), so it's probably a little low here, unless other charges screen that pull. The rates at the lowest frequencies typically rose by half, and at most nearly threefold, while some others fell. In 56 more tests it moved the lowest resonance by over 10% in about a tenth, and at most by a factor of two.", "Scattering by the defect's spin, or by its hopping between equivalent distortions, is left out.", "Spin–orbit coupling is left out.", "In r²SCAN, the added resistivity at 1e20 per cm³ changes by 0.16% without the finest mesh of wavevectors, by relaxation times.", "In the small supercell, one k-point leaves a force of up to 0.16 eV/Å in r²SCAN on the structure that was relaxed with several. So the defect feels its periodic images strongly there, and the other methods' differences from r²SCAN are less sure.", "The pure crystal's own force constants and scattering rates were calculated once beforehand, in 86 core-hours, which the runs below leave out.", "VASP prints its BRMIX warning once in a charged cell's first, rough run, since that starts from neutral atoms' density. That one is harmless."]}, "run_times": ["r²SCAN relaxation in VASP, 13 runs (65 to 217 atoms): 1,330 to 15,189 s each on 32 vCPUs (AMD EPYC, Intel Xeon).", "r²SCAN relaxation in VASP (65 atoms): 751 s on 16 vCPUs (Intel Xeon).", "r²SCAN force constants in VASP, 2 runs (65 atoms): 9,468 to 11,113 s each on 16 vCPUs (Intel Xeon).", "the change in the force constants, and the supercell's stability, 5 runs: 1 to 2 s each on 4 vCPUs (AMD EPYC, Intel Xeon).", "r²SCAN force constants in VASP, 5 runs (217 atoms): 9,532 to 18,503 s each on 32 vCPUs (AMD EPYC).", "the T-matrix, and the Boltzmann equation in phono3py, 2 runs: 389 to 485 s each on 16 vCPUs (AMD EPYC).", "the scattering's phase shifts, for any resonances, 2 runs: 67 to 71 s each on 16 vCPUs (AMD EPYC).", "HSE06 relaxation in VASP (65 atoms): 7,537 s on 16 vCPUs (AMD EPYC).", "a relaxation in VASP, with no result: 7,873 s on 16 vCPUs (AMD EPYC).", "PBEsol relaxation in VASP, 4 runs (65 atoms): 350 to 1,395 s each on 16 vCPUs (Intel Xeon).", "PBEsol force constants in VASP, 2 runs (65 atoms): 1,755 to 4,100 s each on 16 vCPUs (AMD EPYC, Intel Xeon)."]}